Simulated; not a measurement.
{"formula": "Tl2PtAs2S6", "space_group": "P-3", "property": "electric field gradients and quadrupole couplings", "method": {"name": "r²SCAN+rVV10", "program": "dft", "known_error": "In our tests on 74 crystals, 83 quadrupole couplings of various elements lay typically 10% from the measured ones, and within 25% four times in five, though small ones can be far off."}, "notes": ["The gradients are for atoms at rest. Vzz is the tensor's principal value of largest size. A coupling is the size of eQVzz/h, for the isotope's tabulated quadrupole moment Q (Stone, IAEA, INDC(NDS)-0833, 2021).", "Spin–orbit coupling is left out, which can move the gradients at and beside Tl and Pt. In our tests it moved some heavy elements' by next to nothing, and Bi's in Bi₂Se₃ by over half.", "We haven't compared a gradient at Tl with measurement, so the known error doesn't cover it.", "The remaining notes are on the crystal's structure and ground state.", "Without spin–orbit coupling, a narrow gap in r²SCAN+rVV10 of a compound of Sb, Te, Hg or Tl can be too wide as well as too narrow."], "values": {"sites": {"Tl": {"Vzz_1e21_V_per_m2": -6.06, "asymmetry": 0.0}, "Pt": {"Vzz_1e21_V_per_m2": null}, "As": {"Vzz_1e21_V_per_m2": -18.1, "asymmetry": 0.0, "Vzz_axis": "along c", "isotope": "75As", "quadrupole_coupling_size_MHz": 136, "highest_NQR_line_MHz": 68.2}, "S": {"Vzz_1e21_V_per_m2": -17.7, "asymmetry": 0.63, "isotope": "33S", "quadrupole_coupling_size_MHz": 29.7, "highest_NQR_line_MHz": 15.8}}}, "structure": {"cell": {"a": 6.491, "c": 7.052}, "sites": [["Tl", "2d", "1/3", "2/3", 0.3935], ["Pt", "1a", 0, 0, 0], ["As", "2d", "1/3", "2/3", 0.9466], ["S", "6g", 0.1164, 0.3244, 0.7844]], "relaxed_in": "r²SCAN+rVV10", "starting_structure": "a calculated one, made by putting other elements into a structure from the Materials Project or the Crystallography Open Database and relaxing it with the learned potential PET-OMat"}, "ground_state": {"method": "r²SCAN+rVV10", "program": "dft", "energy_above_hull_meV_per_atom": 11, "magnetic_order": "none"}, "notes_on_the_results": {"notes": ["In 10²¹ V/m², Vzz comes out as +3.91 (asymmetry 0.00) at Pt. That isn't given as a value, since it's what is left of large parts that cancel, on which our codes have disagreed.", "By Löwdin's projections, As's p orbital along the axis of Vzz holds 1.13 electrons, and the two across it 0.84 each on average. These counts move charge from anions to cations, so they compare only between sites with like neighbours, and to about 0.03 electron. In our tests such counts followed large changes of a gradient, but not always those of about 10%."]}, "run_times": {"this_property": ["r²SCAN+rVV10 single point with electric field gradients (11 atoms, 144 k-points): 21 s on 4 vCPUs (Intel Xeon).", "r²SCAN+rVV10 single point (11 atoms, 144 k-points): 25 s on 4 vCPUs (Intel Xeon).", "Together these used 3.1 vCPU-minutes."]}}